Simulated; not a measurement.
{"formula": "Ca2TeBr2", "space_group": "P-3m1", "property": "orbital make-up of the electronic states", "method": {"name": "r²SCAN+rVV10, with Löwdin's projections of the states", "program": "our DFT code", "known_error": "In our tests on 61 crystals, our DFT code and VASP agreed within 0.05 eV on a centre and 1 point on a share nine times in ten, but another choice of orbitals often changes a share by 10 to 60% of itself, and typically moves a centre by 0.1 eV, or by 0.3 for an early metal's d and 0.7 for a metal's p."}, "notes": ["Our DFT code projects the states on free atoms' orbitals, made orthogonal by Löwdin's method, and our own script averages over energy, so counts and shares are approximate.", "A shell's centre is the mean energy of the middle 80% of its filled states, over all its element's atoms, and its marks are the means around their 10% and 90% points. Its count includes its share of the bonds, so a formally empty shell has one too.", "Energies are from the valence-band top, and states are counted down to −17 eV. A shell may have gaps between its marks, so its centre is a mean and needn't be a level. Weight in a distant band can pull a mark far out, and the centre too.", "The shares of the highest filled and the lowest empty state are means over any states that are degenerate with them. Those within 0.3 eV can differ, since a flatter band nearby can outweigh that state.", "The rest of the states lies in shells that aren't named, such as most elements' outer s, or in no orbital, as between the atoms. Most metals' empty p shells aren't projected on, so their neighbours' counts and shares take in part of that weight.", "The empty d shell of Ca is projected on for the shares, and not for the counts.", "The d shell of Ca is wide enough to take in part of the neighbours' states, so its weight in the filled states can be too high.", "These states are calculated without spin–orbit coupling, which would split Br 4p and Te 5p.", "The remaining notes are on the crystal's structure and ground state.", "The gap in r²SCAN+rVV10 is typically 20 to 30% too narrow, by our tests.", "With spin–orbit coupling a gap in r²SCAN+rVV10 is usually too narrow, so it needn't be nearer the real one than the gap without."], "values": {"filled_shells": {"Te 5s": {"electrons_per_atom": 1.8, "centre_eV": -9.79, "lower_mark_eV": -10.0, "upper_mark_eV": -9.6}, "Te 5p": {"electrons_per_atom": 5.4, "centre_eV": -1.27, "lower_mark_eV": -2.8, "upper_mark_eV": -0.5}, "Br 4p": {"electrons_per_atom": 5.7, "centre_eV": -2.84, "lower_mark_eV": -3.5, "upper_mark_eV": -2.0}}, "shares_within_0.3_eV_of_the_valence_band_top_percent": {"Te 5p": 81, "Ca 3d": 13, "Br 4p": 5, "the rest": 1}, "shares_within_0.3_eV_of_the_conduction_band_bottom_percent": {"Ca 3d": 85, "Br 4p": 4, "Te 5p": 1, "the rest": 10}, "shares_of_the_highest_filled_state_percent": {"Te 5p": 82, "Ca 3d": 11, "Br 4p": 7, "the rest": 1}, "shares_of_the_lowest_empty_state_percent": {"Ca 3d": 86, "Br 4p": 3, "the rest": 10}}, "structure": {"cell": {"a": 4.376, "c": 9.704}, "sites": [["Ca", "2d", "1/3", "2/3", 0.1945], ["Te", "1a", 0, 0, 0], ["Br", "2d", "1/3", "2/3", 0.6552]], "relaxed_in": "r²SCAN+rVV10", "starting_structure": "a calculated one from the Alexandria database"}, "ground_state": {"method": "r²SCAN+rVV10", "program": "our DFT code", "energy_above_hull_meV_per_atom": 11, "magnetic_order": "none"}, "run_times": {"this_property": ["Our DFT code, r²SCAN+rVV10 single point with density of states, 2 runs (5 atoms, 147 k-points, 1,350-point k-mesh for the density of states): 11 to 12 s each on 16 vCPUs (Intel Xeon).", "Of these, the runs added for the analysis of the shells (methods run: r²SCAN+rVV10) used 2.9 vCPU-minutes.", "Of these, the runs added for the analysis of the band edges (methods run: r²SCAN+rVV10) used 3.2 vCPU-minutes.", "A calculation may also rest on runs that weren't added for it."]}}